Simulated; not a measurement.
{"formula": "CoNbO4", "space_group": "C2/m", "property": "phonon spectrum", "method": {"name": "harmonic phonons by finite displacements in r²SCAN+U", "program": "The DFT code for the forces and phonopy 4.13 for the interpolation, with our own scripts for the force constants and sums", "known_error": "In our tests of r²SCAN on insulators without moments, the highest optical frequency at Γ, without any longitudinal shift, was typically 1.3% from the measured one (91 crystals) and the entropy at 298 K 1.2% (62), with nine in ten within about 6 and 4%, but one soft polar mode was 30% too low."}, "notes": ["The force constants are from frozen waves at 12 distinct wavevectors, on a superlattice that is at least 12 Å across.", "The LO–TO splitting is from Born charges and ε∞ found by perturbation theory with r²SCAN+U.", "The optical frequencies at Γ are without the shift of the longitudinal modes.", "The sums over the modes are given whether or not the crystal survives to each temperature, and leave out anharmonicity and thermal expansion.", "An instability between the calculated wavevectors could be missed, as could a weak one to a uniform strain.", "The Debye temperature is that of a Debye spectrum with the same mean frequency, and can lie far from the usual one, which rests on the sound waves.", "The dispersion's lines are in the reciprocal axes of the conventional cell, and run from Γ up to the wave that doubles the primitive cell. A point with * is interpolated, which is least sure for the lowest branches, and can make a real mode imaginary. At ζ = 0 the longitudinal modes have their shift for that direction.", "Wavevectors q are in the reciprocal axes of the conventional cell.", "The remaining notes are on the crystal's structure and ground state.", "In a compound of low-spin Fe, Co or Ni without moments, the gap in r²SCAN+U can be too wide as well as too narrow."], "values": {"has_imaginary_modes": false, "highest_frequency_cm-1": 1009, "optical_frequencies_at_gamma_cm-1": [123, 169, 182, 193, 211, 234, 268, 287, 297, 313, 321, 324, 330, 343, 364, 381, 383, 422, 465, 507, 516, 520, 530, 533, 539, 545, 580, 637, 651, 799, 814, 926, 932], "highest_longitudinal_frequency_at_gamma_cm-1": 1009, "frequencies_at_zone_boundary_cm-1": {"q = (1, 0, 0)": [68, 104, 110, 142, 175, 195, 200, 236, 251, 252, 288, 293, 300, 307, 307, 317, 333, 353, 357, 401, 431, 465, 508, 515, 530, 531, 541, 545, 555, 618, 637, 651, 816, 904, 924, 941], "q = (0, 0, 1/2)": [69, 74, 109, 145, 183, 186, 199, 200, 231, 244, 257, 293, 301, 311, 313, 347, 352, 361, 373, 412, 446, 459, 507, 523, 526, 527, 536, 544, 559, 600, 635, 650, 786, 826, 934, 1005], "q = (1, 0, 1/2)": [98, 101, 141, 148, 172, 182, 184, 227, 231, 244, 269, 279, 293, 315, 329, 339, 352, 354, 361, 374, 441, 449, 508, 524, 528, 530, 543, 567, 582, 589, 636, 650, 786, 848, 940, 980], "q = (1/2, 1/2, 0)": [116, 147, 175, 189, 196, 213, 218, 233, 244, 283, 297, 315, 338, 339, 355, 373, 386, 387, 400, 402, 419, 456, 468, 470, 504, 504, 523, 527, 659, 661, 700, 758, 816, 828, 930, 937], "q = (1/2, 1/2, 1/2)": [138, 148, 166, 176, 194, 204, 216, 249, 263, 285, 311, 317, 335, 342, 349, 350, 381, 383, 408, 415, 425, 436, 466, 472, 504, 507, 524, 524, 658, 661, 718, 730, 797, 835, 944, 947]}, "dispersion_cm-1": {"(ζ, 0, 0)": {"ζ = 0": [0, 0, 0, 123, 169, 182, 193, 211, 234, 274, 287, 297, 314, 321, 324, 332, 343, 373, 383, 391, 422, 465, 507, 516, 530, 533, 537, 541, 545, 608, 637, 651, 814, 912, 928, 932], "ζ = 1/2*": [38, 62, 108, 115, 168, 182, 205, 226, 229, 270, 289, 294, 304, 310, 322, 328, 347, 349, 373, 407, 417, 467, 507, 514, 530, 534, 537, 545, 547, 614, 636, 653, 815, 907, 925, 939], "ζ = 1": [68, 104, 110, 142, 175, 195, 200, 236, 251, 252, 288, 293, 300, 307, 307, 317, 333, 353, 357, 401, 431, 465, 508, 515, 530, 531, 541, 545, 555, 618, 637, 651, 816, 904, 924, 941]}, "(0, ζ, 0)": {"ζ = 0": [0, 0, 0, 123, 169, 182, 211, 214, 234, 268, 287, 297, 313, 323, 324, 330, 343, 364, 381, 383, 422, 465, 507, 520, 530, 533, 539, 545, 580, 607, 651, 772, 799, 814, 926, 932], "ζ = 1/2*": [128, 148, 175, 180, 195, 198, 223, 230, 260, 272, 301, 310, 337, 348, 357, 376, 376, 392, 398, 409, 412, 455, 468, 471, 500, 506, 523, 527, 660, 661, 700, 759, 816, 830, 929, 937], "ζ = 1": [68, 104, 110, 142, 175, 195, 200, 236, 251, 252, 288, 293, 300, 307, 307, 317, 333, 353, 357, 401, 431, 465, 508, 515, 530, 531, 541, 545, 555, 618, 637, 651, 816, 904, 924, 941]}, "(0, 0, ζ)": {"ζ = 0": [0, 0, 0, 123, 169, 182, 193, 211, 234, 273, 287, 297, 313, 321, 324, 331, 343, 366, 383, 408, 422, 465, 507, 516, 523, 530, 533, 545, 564, 599, 637, 651, 814, 823, 932, 1009], "ζ = 1/4*": [44, 48, 116, 118, 163, 185, 186, 209, 223, 269, 280, 302, 302, 314, 320, 334, 353, 358, 385, 395, 441, 464, 506, 520, 525, 528, 533, 545, 562, 599, 636, 651, 799, 825, 933, 1007], "ζ = 1/2": [69, 74, 109, 145, 183, 186, 199, 200, 231, 244, 257, 293, 301, 311, 313, 347, 352, 361, 373, 412, 446, 459, 507, 523, 526, 527, 536, 544, 559, 600, 635, 650, 786, 826, 934, 1005]}}, "density_of_states": {"bin_width_cm-1": 100, "percent_of_modes": [2, 14, 16, 22, 11, 14, 7, 4, 4, 6, 0]}, "mean_frequency_cm-1": 430, "mean_frequency_by_element_cm-1": {"Co": 339, "Nb": 278, "O": 490}, "debye_temperature_of_the_mean_frequency_K": 824, "widest_gap_cm-1": 13, "branch_groups": [{"branches": 34, "range_cm-1": [0, 911], "kinetic_energy_percent": {"O": 65, "Co": 18, "Nb": 17}}, {"branches": 2, "range_cm-1": [924, 1009], "kinetic_energy_percent": {"O": 93}}], "zero_point_energy_meV_per_atom": 79.9, "vibrational_free_energy_meV_per_atom": {"50 K": 80, "100 K": 79, "200 K": 73, "298 K": 61, "600 K": -10, "1000 K": -158}, "vibrational_entropy_J_per_K_mol_atoms": {"50 K": 0.5, "100 K": 2.6, "200 K": 8.9, "298 K": 15.0, "600 K": 29.2, "1000 K": 41.2}, "isochoric_heat_capacity_J_per_K_mol_atoms": {"50 K": 1.3, "100 K": 5.5, "200 K": 13.1, "298 K": 17.5, "600 K": 22.5, "1000 K": 24.0}, "isochoric_specific_heat_at_298_K_J_per_g_K": 0.486, "mean_on_site_force_constant_N_per_m": {"Co": 464, "Nb": 594, "O": 275}, "rms_displacement_along_one_axis_at_298_K_Å": {"Co": 0.053, "Nb": 0.053, "O": 0.074}, "rms_displacement_along_one_axis_at_0_K_Å": {"Co": 0.033, "Nb": 0.03, "O": 0.053}, "rms_displacement_by_axis_at_298_K_Å": {"Co": {"a": 0.053, "b": 0.054, "c": 0.05}, "Nb": {"a": 0.052, "b": 0.055, "c": 0.051}, "O": {"a": 0.073, "b": 0.078, "c": 0.071}}}, "structure": {"cell": {"a": 12.075, "b": 3.803, "c": 6.456, "beta": 107.86}, "sites": [["Co", "4i", 0.2052, 0, 0.3283], ["Nb", "4i", 0.1049, 0, 0.7365], ["O", "4i", 0.0569, 0, 0.3625], ["O", "4i", 0.1438, 0, 0.026], ["O", "4i", 0.2639, 0, 0.6395], ["O", "4i", 0.3587, 0, 0.3025]], "relaxed_in": "r²SCAN+U (U = 2.3 eV on Co)", "starting_structure": "a measured one from the Crystallography Open Database"}, "ground_state": {"method": "r²SCAN+U", "program": "dft", "energy_above_hull_meV_per_atom": 48, "magnetic_order": "none"}, "notes_on_the_results": {"notes": ["The zone's boundary is listed only where a wave doubles the cell. The softest mode there has 48% of its kinetic energy on Nb, 27% on Co and 25% on O, and moves the atoms mostly along b."]}, "run_times": {"this_property": ["r²SCAN+U single point (12 atoms, 192 k-points): 17 s on 4 vCPUs (AMD EPYC).", "r²SCAN+U single point, 60 runs: from 8 s (12 atoms, 192 k-points) to 33 s (24 atoms, 96 k-points) on 16 vCPUs, summing to 20 min.", "r²SCAN+U single point, 117 runs: from 12 s (24 atoms, 96 k-points) to 89 s (72 atoms, 32 k-points) on 16 vCPUs, summing to 85 min.", "r²SCAN+U DFPT permittivity and Born charges with their ground state (12 atoms, 120 k-points, 480-point k-mesh for the field's response in a reduced basis, 1,024-point k-mesh for the sum of the electric susceptibility): 4.4 min on 16 vCPUs (AMD EPYC).", "phonopy, phonon spectrum and thermal properties from given force constants (12 atoms): 10 s on 4 vCPUs (AMD EPYC).", "phonopy, phonon density of states from given force constants (12 atoms): 6 s on 4 vCPUs (AMD EPYC).", "phonopy, phonon dispersion from given force constants (12 atoms): 2 s on 4 vCPUs (AMD EPYC).", "Together these used 29 vCPU-hours."]}}